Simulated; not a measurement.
{"formula": "Ho2Co12P7", "space_group": "P-6", "property": "Bader charges", "method": {"name": "r²SCAN, with Bader's analysis of the density", "program": "our DFT code", "known_error": "In our tests on ten compounds of lanthanides with 4f in the core, our DFT code's charge on the lanthanide was 0.03 to 0.08 e higher than VASP's, and no other element's differed by more."}, "notes": ["Sites are numbered by element in the order of the structure's list, and are given only where an element's atoms differ by 0.05 e or more.", "A Bader charge is not an oxidation state: in a salt it's usually smaller, and in an alloy it also counts how the atoms share the space.", "Our own script averages the atoms' charges, and gives any maximum of the density on a bond between two like atoms of a non-metal or metalloid to those atoms.", "Electrons between the atoms, as in an electride, count as an atom's unless the density has a maximum there.", "The remaining notes are on the crystal's structure and ground state.", "Ho is calculated as trivalent, with its 4f electrons held in the core, so their moment and levels are left out. Its PAW file is pslibrary's, regenerated with an added f projector that was set by agreement with VASP.", "r²SCAN puts the magnetic metals Cr, Fe and Co too low in energy beside many of their compounds, so one that has been made can seem unstable, most of all where that element is among its competing phases.", "r²SCAN can give a metal moments that are too large, or that the real one lacks, and can choose the wrong order."], "structure": {"cell": {"a": 8.905, "c": 3.584}, "sites": [["Ho", "1a", 0, 0, 0], ["Ho", "1d", "1/3", "2/3", 0.5], ["Co", "3j", 0.0986, 0.3931, 0], ["Co", "3j", 0.3937, 0.2143, 0], ["Co", "3k", 0.0488, 0.7662, 0.5], ["Co", "3k", 0.54, 0.1087, 0.5], ["P", "1e", "2/3", "1/3", 0], ["P", "3j", 0.0759, 0.6304, 0], ["P", "3k", 0.2629, 0.0412, 0.5]], "relaxed_in": "r²SCAN", "starting_structure": "a calculated one from the Materials Project"}, "values": {"mean_charges_e": {"Ho": 1.63, "Co": 0.12, "P": -0.67}, "charges_of_unlike_sites_e": {"Co1": 0.04, "Co2": 0.05, "Co3": 0.0, "Co4": 0.4, "P1": -0.45, "P2": -0.7, "P3": -0.72}, "mean_basin_volumes_Å3": {"Ho": 13.5, "Co": 10.3, "P": 13.7}}, "ground_state": {"method": "r²SCAN", "program": "our DFT code", "energy_above_hull_meV_per_atom": 1, "magnetic_order_without_4f_moments": "ferromagnetic"}, "run_times": {"this_property": ["Our DFT code, r²SCAN single point with Bader charges (21 atoms, 504 k-points, spin-polarised): 2.5 min on 16 vCPUs (AMD EPYC)."]}}